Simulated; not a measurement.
{"formula": "Tl2TiI4Cl2", "space_group": "C2/m", "property": "relaxed structure and formation energy", "method": {"name": "r²SCAN+rVV10", "program": "our DFT code", "known_error": "On layered crystals in our tests, it missed measured formation enthalpies by 0.08 eV per atom and volumes by 1.9% on average. Its competing phases and elements may have used any of our builds. Put on one zero, their energies agreed within 0.13 meV per atom in nine of ten, but about one magnetic run in fifty ended in another state."}, "notes": ["The values with spin–orbit coupling rest on a further run, with no atom moved. All the others leave it out. In our tests on six compounds, our DFT code and VASP differed by 0.01 eV per atom on average in the coupling's effect on the formation energy.", "The hull is built from a list of measured and predicted phases of these elements, in the same method. Most of those were relaxed by a learned potential and then loosely by DFT, which in a few left the potential's cell as it was.", "In our tests the cohesive energies of 22 transition metals missed by 0.4 eV per atom on average, and a compound carries its elements' errors in proportion.", "Without spin–orbit coupling, which lowers free atoms of Tl, Pb, Bi and Po, the cohesive energy is too high.", "Our list of phases has no other structure of this formula, so none was compared."], "caution": "Some of these results are doubtful; see the notes after them.", "values": {"formation_energy_eV_per_atom": -1.082, "energy_above_hull_meV_per_atom": 16, "cohesive_energy_eV_per_atom": 3.09, "band_gap_eV": 1.03, "gap_is_direct": false, "least_direct_gap_eV": 1.17, "density_g_per_cm3": 5.74, "volume_Å3_per_atom": 33.26, "magnetic_order": "none", "formation_energy_with_spin_orbit_eV_per_atom": -1.038, "band_gap_with_spin_orbit_eV": 0.96, "least_direct_gap_with_spin_orbit_eV": 1.09, "dimensions_of_bonding": 2, "is_polar": false, "nearest_neighbours_Å": {"Ti–Cl": 2.28, "Ti–I": 2.78, "Tl–Cl": 3.35}, "neighbours": {"Tl": "3 Cl (1 at 3.35 and 2 at 3.97 Å) and 8 I at 3.50 to 3.93 Å", "Ti": "2 Cl at 2.28 Å (180° apart) and 4 I at 2.78 Å [TiCl₂I₄ octahedron]", "I": "1 Ti at 2.78 Å and 2 Tl at 3.50 and 3.62 Å", "Cl": "1 Ti at 2.28 Å and 3 Tl (1 at 3.35 and 2 at 3.97 Å)"}, "lowest_mixture_of_other_formulas": [{"formula": "Tl2TiI6", "space_group": "P2_1/c", "share_of_atoms": 0.667, "formation_energy_eV_per_atom": -0.81, "structure_is_from": "Alexandria"}, {"formula": "Tl2TiCl6", "space_group": "Fm-3m", "share_of_atoms": 0.333, "formation_energy_eV_per_atom": -1.675, "structure_is_from": "our own calculations"}], "energy_above_that_mixture_meV_per_atom": 16}, "structure": {"cell": {"a": 12.33, "b": 7.927, "c": 6.187, "beta": 98.03}, "sites": [["Tl", "4i", 0.3497, 0, 0.1865], ["Ti", "2a", 0, 0, 0], ["I", "8j", 0.1111, 0.2483, 0.2612], ["Cl", "4i", 0.1366, 0, 0.7871]], "relaxed_in": "r²SCAN+rVV10", "before_relaxation": {"source": "a calculated one from the Alexandria database", "space_group": "C2/m", "cell": {"a": 12.672, "b": 8.11, "c": 6.648, "beta": 98.84}, "sites": [["Tl", "4i", 0.3457, 0, 0.1583], ["Ti", "2a", 0, 0, 0], ["I", "8j", 0.1119, 0.244, 0.2446], ["Cl", "4i", 0.1298, 0, 0.7946]]}}, "notes_on_the_results": {"notes": ["DFT reaches this structure both by itself and after a learned potential has taken the relaxation's first steps. No distortion of lower symmetry was looked for, except any that an order of spins or orbitals brings, so the crystal may be unstable against one.", "Through its 8 I and 3 Cl, Tl shares faces with 4 Tl and 3 Ti, edges with 4 Tl, and corners with 6 Tl and 2 Ti. Through its 4 I and 2 Cl, Ti shares faces with 6 Tl, and corners with 4 Tl.", "The strongest bonds, judged by their lengths, form layers, and the shortest contact between those is I–Cl at 3.78 Å.", "The formation energy is relative to hcp Tl, ω-Ti (lower in r²SCAN+rVV10 than its usual form), solid I₂ and Cl₂ molecules.", "No moments survive from a start with parallel spins.", "The band gap is indirect, from a point near k = (0.3, 0, 0.36) to Γ. The least direct gap lies at the zone-boundary point k = (0, 0, 0.5). Here k is in the reciprocal axes of the conventional cell.", "At its size, the gap in r²SCAN+rVV10 is typically 20 to 40% too narrow, by our tests, and can be under half the real one."]}, "run_times": {"relaxation_and_ground_state": ["The learned potential PET-MAD, first guess at the structure, which DFT may not use (9 atoms): 16 s on 4 vCPUs (AMD EPYC).", "Our DFT code, r²SCAN+rVV10 single point, 3 runs (9 atoms): from 9 s (24 k-points) to 19 s (30 k-points, spin-polarised) on 4 vCPUs (Intel Xeon), summing to 45 s.", "Our DFT code, r²SCAN+rVV10 relaxation, 3 runs (9 atoms): from 16 s (24 k-points, 4 steps) to 32 s (30 k-points, 8 steps) on 4 vCPUs (Intel Xeon), summing to 67 s.", "Our DFT code, r²SCAN+rVV10 relaxation (9 atoms, 126 k-points, 2 steps): 15 s on 16 vCPUs (Intel Xeon).", "Our DFT code, r²SCAN+rVV10 single point with band energies (9 atoms, 30 k-points, bands at 78 k-points): 9 s on 16 vCPUs (Intel Xeon).", "Our DFT code, r²SCAN+rVV10 single point with band energies, 4 runs (9 atoms, 30 k-points): from 5 s (bands at 15 k-points) to 24 s (bands at 30 k-points) on 4 vCPUs, summing to 74 s.", "Our DFT code, r²SCAN+rVV10+SOC single point with band energies (9 atoms, 24 k-points, bands at 11 k-points): 10 s on 16 vCPUs (Intel Xeon).", "Together these used 23 vCPU-minutes."]}}